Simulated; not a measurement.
{"material": "amorphous Al₅₀Si₅₀ oxynitride with 6% N", "nominal_atomic_percent": {"Al": 18.53, "N": 3.78, "O": 59.17, "Si": 18.53}, "how_its_cells_were_made": "The learned potential PET-MAD-S 1.6 cooled 6 melts of about 99 atoms (starting temperature 3800 to 4100 K) at 84 to 90 K/ps, with its pressure corrected to DFT's, to 45% of their starting temperature, and then to 300 K in a few ps. VASP, in r²SCAN+rVV10 without spin, then relaxed each glass's atoms and volume at 0 K. Springs kept the hot anions from pairing. So fast a quench leaves more disorder than a real glass has, and the composition may really crystallise or unmix.", "cell": "Number 4 of 6. One cell's values scatter about the glass's.", "atoms_in_the_cell": {"Al": 18, "N": 4, "O": 57, "Si": 18}, "structure": {"method": "A learned potential's quench, last relaxed in r²SCAN+rVV10 by our DFT code.", "cubic_cell_side_angstrom": 10.614, "positions_angstrom": {"Al": [[0.62, 8.12, 4.67], [3.15, 8.94, 3.61], [3.95, 3.2, 7.82], [8.41, 9.61, 4.94], [8.99, 10.52, 1.74], [4.98, 2.89, 0.06], [3.1, 3.52, 2.26], [2.93, 9.27, 0.36], [4.08, 6.99, 5.41], [3.1, 3.62, 5.36], [1.47, 0.8, 2.61], [9.24, 6.58, 3.69], [10.37, 2.63, 1.91], [2.68, 4.88, 10.13], [8.84, 7.01, 0.86], [5.38, 2.0, 4.23], [1.02, 6.91, 9.93], [10.32, 3.95, 9.63]], "N": [[9.63, 2.99, 3.57], [2.76, 5.48, 5.81], [2.75, 5.4, 2.77], [6.68, 3.27, 4.6]], "O": [[10.6, 2.77, 6.23], [3.88, 2.97, 3.88], [6.65, 3.35, 10.51], [5.1, 0.81, 5.46], [9.48, 8.92, 1.3], [1.17, 9.13, 5.92], [10.29, 9.08, 8.03], [8.98, 6.75, 7.37], [5.57, 0.78, 2.88], [2.52, 7.45, 4.42], [7.8, 8.61, 8.77], [3.19, 0.07, 3.24], [5.44, 5.92, 5.13], [1.05, 1.33, 4.25], [0.92, 5.1, 10.29], [9.46, 3.14, 0.44], [7.43, 0.14, 1.03], [1.25, 8.33, 0.45], [10.4, 0.85, 1.84], [8.42, 5.38, 0.45], [1.43, 6.66, 8.23], [4.4, 2.36, 9.17], [5.18, 6.43, 1.81], [6.86, 9.37, 5.64], [9.4, 8.19, 4.49], [2.54, 2.67, 6.82], [6.96, 6.12, 8.89], [4.58, 10.03, 0.76], [9.06, 4.41, 8.57], [4.75, 3.69, 6.33], [10.31, 6.8, 2.02], [9.82, 7.27, 9.85], [3.75, 7.31, 7.25], [0.96, 0.64, 7.49], [2.31, 0.19, 1.09], [7.86, 6.96, 2.52], [3.79, 4.16, 0.61], [4.44, 8.78, 4.91], [2.9, 9.05, 9.22], [9.49, 10.5, 5.95], [1.54, 2.66, 1.98], [8.07, 10.38, 3.34], [0.37, 6.33, 4.42], [7.09, 7.68, 0.4], [6.07, 8.84, 2.59], [3.29, 8.14, 2.0], [3.26, 4.83, 8.42], [4.79, 9.67, 7.32], [2.96, 6.52, 0.13], [1.48, 3.92, 4.47], [7.17, 4.75, 6.78], [5.19, 8.0, 9.3], [8.43, 5.22, 4.33], [4.16, 2.06, 1.44], [7.55, 3.65, 2.23], [0.99, 9.02, 3.07], [0.83, 2.92, 8.8]], "Si": [[6.08, 4.5, 5.63], [8.1, 3.75, 3.76], [7.91, 3.91, 0.69], [9.25, 7.95, 8.43], [3.52, 6.52, 1.71], [1.87, 5.66, 4.25], [1.01, 2.24, 7.37], [0.16, 10.04, 6.8], [6.43, 7.42, 1.93], [8.08, 5.45, 7.88], [2.64, 6.03, 7.41], [6.67, 10.33, 2.38], [0.3, 8.32, 1.77], [0.29, 2.7, 4.63], [6.71, 7.61, 9.42], [5.36, 9.89, 5.81], [3.94, 0.49, 1.76], [4.1, 8.62, 8.29]]}}, "density": {"method": "The volume that VASP's r²SCAN+rVV10 gave after the learned potential's quench.", "known_error": "It was 4% from the measured density (root mean square) in 45 oxide glasses and dense films.", "g_per_cm3": 2.72}, "thermal_conductivity": {"method": "Calculated by the harmonic theory of Allen and Feldman, in r²SCAN+rVV10 without spin, by our plane-wave PAW DFT code. That relaxed the cell's atoms again at its volume, to 0.003 eV/Å, and found its force constants by perturbation theory, at 500 eV and Γ. They were interpolated to 4×4×4 wavevectors, with the long-ranged forces of the Born charges. A mode's diffusivity sums its couplings to the others by the heat flux, and we gave that sum's delta function a Gaussian's standard deviation of 1.6 meV, which is four spacings of the lower half of the modes. The modes have Bose–Einstein statistics, and the structure is frozen at every temperature. Anharmonicity, the long free paths of sound waves, any electrons' heat and a film's interfaces are left out.", "known_error": "It usually reads low, and it failed its check on films. For about 55 bulk oxide glasses at room temperature, it gave a median 0.8 of the measured value, and 0.65 to 1.1 for eight in ten. About a quarter of those were measured as diffusivities, which we multiplied by our own heat capacities. For 19 oxide and nitride films the median was 0.8 too, but that range was 0.5 to 1.6, and it predicted the changes between one laboratory's films no better than assuming none. In–Zn and In–Ga–Zn oxides read 0.45 to 0.75, and no oxide of Hf or Zr could be checked. Other temperatures are nearly unchecked, and the cold values can be much lower still, as Si₃N₄'s was at 100 K.", "at_300_k_w_per_m_k": 1.06, "along_x_y_and_z_at_300_k_w_per_m_k": [1.22, 0.972, 0.988], "by_temperature_w_per_m_k": {"100 K": 0.429, "150 K": 0.659, "200 K": 0.833, "250 K": 0.963, "300 K": 1.06, "400 K": 1.19, "500 K": 1.27, "600 K": 1.32}}, "dielectric_response": {"method": "Perturbation theory in r²SCAN+rVV10 by our DFT code, on a shifted 2×2×2 mesh, with the ions' part from the harmonic modes at Γ. One soft mode can dominate that part in a cell.", "known_error": "These weren't themselves checked against measurements. In 356 oxide cells both constants were a median 2% above those of a method in VASP, whose static constant erred by about 25% against measured oxides. That one was 1.6 to 1.8 times too high for five of nine films with much La or Zr, and only 0.4 to 0.6 of the four highest measured constants, those of Nb₂O₅, SrTa₂O₆, LaLuO₃ and a bismuth borate.", "electronic_dielectric_constant": 2.56, "static_dielectric_constant": 5.99, "mean_born_charges_e": {"Al": 2.74, "N": -2.06, "O": -1.73, "Si": 3.19}}, "run_times": ["r²SCAN+rVV10 relaxation, perturbation theory with a field and Allen–Feldman sums in our DFT code (97 atoms): 551 s on 16 vCPUs (AMD EPYC)."]}